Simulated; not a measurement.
{"formula": "Pr2Pd2O5", "space_group": "P4_2/m", "property": "electric field gradients and quadrupole couplings", "method": {"name": "r²SCAN", "program": "our DFT code", "known_error": "In our tests on 74 crystals, 83 quadrupole couplings of various elements lay typically 10% from the measured ones, and within 25% four times in five, though small ones can be far off."}, "notes": ["The gradients are for atoms at rest. Vzz is the tensor's principal value of largest size. A coupling is the size of eQVzz/h, for the isotope's tabulated quadrupole moment Q (Stone, IAEA, INDC(NDS)-0833, 2021). A site's number counts its element's sites in the structure's order.", "Any hyperfine field from the 4f moments of Pr is left out.", "The remaining notes are on the crystal's structure and ground state.", "Pr is calculated as trivalent, with its 4f electrons held in the core, so their moment and levels are left out. Its PAW file is pslibrary's, regenerated with an added f projector that was set by agreement with VASP.", "Pr's filled 4f level can really lie above the anions' bands, and narrow the gap greatly.", "In our tests on compounds of Rh, Ir, Pd, Pt or Au with oxygen or a halogen, the gap in r²SCAN was typically 30 to 50% narrower than HSE06's, which may itself be too wide."], "caution": "Some of these results are doubtful; see the notes after them.", "structure": {"cell": {"a": 6.655, "c": 5.603}, "sites": [["Pr", "4j", 0.108, 0.2621, 0], ["Pd", "4j", 0.4042, 0.6921, 0], ["O", "2e", 0, 0, 0.25], ["O", "8k", 0.1988, 0.5954, 0.2417]], "relaxed_in": "r²SCAN", "starting_structure": "a guess, made by putting other elements into another crystal's structure, and relaxing or resizing it with learned potentials"}, "values": {"sites": {"Pr": {"Vzz_1e21_V_per_m2": null}, "Pd": {"Vzz_1e21_V_per_m2": null}, "O1": {"Vzz_1e21_V_per_m2": -1.24, "asymmetry": 0.0, "Vzz_axis": "along c", "isotope": "17O", "quadrupole_coupling_size_MHz": 0.769, "highest_NQR_line_MHz": 0.231}, "O2": {"Vzz_1e21_V_per_m2": -8.61, "asymmetry": 0.9, "Vzz_axis": "at 87° to its shortest bond (to Pd)", "isotope": "17O", "quadrupole_coupling_size_MHz": 5.33, "highest_NQR_line_MHz": 1.43}}}, "ground_state": {"method": "r²SCAN", "program": "our DFT code", "energy_above_hull_meV_per_atom": 0, "magnetic_order_without_4f_moments": "none"}, "notes_on_the_results": {"notes": ["In 10²¹ V/m², Vzz comes out as −6.42 (asymmetry 0.97) at Pr. That isn't given as a value, since the 4f electrons are frozen as a round shell, which leaves out their own gradient.", "In 10²¹ V/m², Vzz comes out as −10.2 (asymmetry 0.18) at Pd. That isn't given as a value, since it's what is left of large parts that cancel, on which our codes have disagreed.", "By Löwdin's projections, O1's p orbital along the axis of Vzz holds 1.67 electrons, and the two across it 1.65 each on average; O2's p orbital along the axis of Vzz holds 1.77 electrons, and the two across it 1.59 each on average. These counts move charge from anions to cations, so they compare only between sites with like neighbours, and to about 0.03 electron. In our tests an imbalance of under 0.2 electron followed the gradient poorly.", "Where the asymmetry is near 1, Vzz's sign and axis say little."]}, "run_times": {"this_property": ["Our DFT code, r²SCAN single point with electric field gradients (18 atoms, 144 k-points): 18 s on 4 vCPUs (Intel Xeon).", "Our DFT code, r²SCAN single point (18 atoms, 144 k-points): 23 s on 4 vCPUs (Intel Xeon).", "Together these used 2.7 vCPU-minutes."]}}